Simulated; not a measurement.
{"formula": "YMg", "space_group": "Pm-3m", "property": "vacancy", "of": {"defect": "Mg vacancy", "charge": 0}, "method": {"name": "r²SCAN supercell, relaxed in a fixed cell", "program": "dft", "known_error": "In 25 pure metals the vacancy's energy was 0.3 eV from the measured one on average and up to 1.1 eV off; no alloy or metallic compound was checked, and of magnetic compounds only two oxides, whose O vacancies were 0.3 and 0.9 eV too high."}, "notes": ["It is in a supercell of 54 atoms that repeats every 11.4 Å.", "Its cell was run without spin, so no moment was looked for.", "In the compound the chemical potential of Mg is at most its element's, and wherever it is lower, the vacancy costs less by as much."], "structure": {"cell": {"a": 3.815}, "sites": [["Y", "1a", 0, 0, 0], ["Mg", "1b", 0.5, 0.5, 0.5]], "relaxed_in": "r²SCAN", "starting_structure": "a measured one from the Crystallography Open Database"}, "values": {"formation_energy_with_its_atom_put_in_its_element_eV": 1.56, "the_same_with_no_atom_moved_eV": 1.67, "element_as": "hcp Mg (space group P6_3/mmc)", "change_of_net_moment_muB": null}, "ground_state": {"method": "r²SCAN", "program": "dft", "energy_above_hull_meV_per_atom": 0, "magnetic_order": "none"}, "notes_on_the_results": {"notes": ["Relaxing moves the nearest atoms: 8 Y by 0.04 Å inwards; 6 Mg by 0.10 Å outwards.", "A learned potential (PET-OMat) gave DFT its first guess, and found no other low minimum by pushing the atoms around this vacancy."]}, "run_times": {"this_property": ["The learned potential PET-OMat, relaxations of a supercell with a vacancy (53 atoms, 1 defect position): 27 s on 16 vCPUs (AMD EPYC).", "r²SCAN relaxation in a fixed cell, 2 runs (3×3×3 k-mesh, 3 steps): 17 s (53 atoms) and 18 s (54 atoms) on 16 vCPUs (AMD EPYC).", "r²SCAN single point, 2 runs (2 atoms): 5 s (9×9×9 k-mesh) and 6 s (15×15×15 k-mesh) on 4 vCPUs (AMD EPYC).", "r²SCAN single point, 2 runs (53 atoms): 13 s (3×3×3 k-mesh) and 36 s (5×5×5 k-mesh) on 16 vCPUs (AMD EPYC).", "Together these used 30 vCPU-minutes.", "Its runs, timed or not, include those on the perfect crystal, but not any shared ones behind its element's energy."]}}